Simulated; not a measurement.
{"formula": "Mg(VO)2(PO4)2·4H2O", "space_group": "I4/m", "property": "relaxed structure and formation energy", "method": {"name": "r²SCAN+U (U = 1 eV on V)", "program": "dft", "known_error": "On oxides and halides with a U in our tests, it missed measured formation enthalpies by 0.03 eV per atom and volumes by 1% on average. Its competing phases and elements may have used any of our builds. Put on one zero, their energies agreed within 0.13 meV per atom in nine of ten, but about one magnetic run in fifty ended in another state."}, "notes": ["A learned potential took the relaxation's first steps, and DFT finished it. No distortion of lower symmetry was looked for, except any that an order of spins or orbitals brings, so the crystal may be unstable against one.", "The hull is built from a list of measured and predicted phases of these elements, in the same method. Most of those were relaxed by a learned potential and then loosely by DFT, which in a few left the potential's cell as it was.", "The energies of the metals with a U, and of O₂, F₂ and Cl₂, each have a shift that is fitted to measured formation enthalpies.", "The formation energy leaves out zero-point energy, which matters with so much hydrogen.", "A label such as O1 counts that element's sites, in the structure's order.", "In our tests on six oxides and oxyhalides of Ti or V with one d electron, the gap in r²SCAN with a U was 0.1 to 0.7 eV too narrow in three, but about 0.8 too wide in the three whose measured gaps are only 0.1 to 0.2 eV.", "r²SCAN+U can choose the wrong magnetic order, or give one to a crystal that really has none.", "A U can give moments to a compound with one d electron that really has none, as it does the metal SrVO₃, and VO₂, whose ions really pair."], "caution": "Some of these results are doubtful; see the notes after them.", "values": {"formation_energy_eV_per_atom": -1.96, "energy_above_hull_meV_per_atom": 0, "band_gap_eV": 2.16, "gap_is_direct": false, "least_direct_gap_eV": 2.32, "density_g_per_cm3": 2.66, "volume_Å3_per_atom": 9.71, "magnetic_order": "ferromagnetic", "kind_of_order_is_decided_in_this_method": false, "net_moment_μB_per_formula_unit": 2.0, "dimensions_of_bonding": 3, "is_polar": false, "nearest_neighbours_Å": {"H–O": 0.98, "P–O": 1.54, "V–O": 1.6, "Mg–O": 2.07}, "neighbours": {"Mg": "6 O (4 at 2.07 and 2 at 2.10 Å) [MgO₆ octahedron]", "V": "5 O (1 at 1.60 and 4 at 1.98 Å) [VO₅ square pyramid]", "H": "1 O at 0.98 Å, facing 1 O at 1.81 Å (O–H···O 166°)", "P": "4 O at 1.54 Å", "O1": "1 V at 1.60 Å and 1 Mg at 2.10 Å", "O2": "2 H at 0.98 Å (108° apart) and 1 Mg at 2.07 Å", "O3": "1 P at 1.54 Å and 1 V at 1.98 Å (P–O–V 127°)"}, "shortest_distances_of_other_pairs_Å": {"Mg–V": 3.7}, "lowest_mixture_of_other_formulas": [{"formula": "VO(HPO4)·2H2O", "space_group": "P2_1/c", "share_of_atoms": 0.346, "formation_energy_eV_per_atom": -1.758, "structure_is_from": "the Materials Project"}, {"formula": "MgHPO4·3H2O", "space_group": "Pbca", "share_of_atoms": 0.237, "formation_energy_eV_per_atom": -1.716, "structure_is_from": "the Materials Project"}, {"formula": "Mg2P2O7·2H2O", "space_group": "P2_1/c", "share_of_atoms": 0.189, "formation_energy_eV_per_atom": -2.256, "structure_is_from": "the Materials Project"}, {"formula": "V6O13", "space_group": "C2/m", "share_of_atoms": 0.117, "formation_energy_eV_per_atom": -2.405, "structure_is_from": "the Materials Project"}, {"formula": "VPO4·H2O", "space_group": "C2/c", "share_of_atoms": 0.111, "formation_energy_eV_per_atom": -2.11, "structure_is_by_analogy": true}], "energy_above_that_mixture_meV_per_atom": -3}, "structure": {"cell": {"a": 6.252, "c": 13.419}, "sites": [["Mg", "2a", 0, 0, 0], ["V", "4e", 0, 0, 0.2761], ["H", "16i", 0.1339, 0.3236, 0.4411], ["P", "4d", 0, 0.5, 0.25], ["O", "4e", 0, 0, 0.1567], ["O", "8h", 0.1833, 0.725, 0], ["O", "16i", 0.0165, 0.3026, 0.3181]], "relaxed_in": "r²SCAN+U (U = 1 eV on V)", "before_relaxation": {"source": "a calculated one from the Alexandria database", "space_group": "I4/m", "cell": {"a": 6.345, "c": 13.56}, "sites": [["Mg", "2a", 0, 0, 0], ["V", "4e", 0, 0, 0.2771], ["H", "16i", 0.1335, 0.3264, 0.4408], ["P", "4d", 0, 0.5, 0.25], ["O", "4e", 0, 0, 0.1561], ["O", "8h", 0.179, 0.7238, 0], ["O", "16i", 0.0194, 0.3039, 0.318]]}}, "notes_on_the_results": {"notes": ["Another state ties with parallel spins, which are shown by convention.", "Through its 6 O, Mg shares corners with 2 V. Through its 5 O, V shares corners with 1 Mg and 4 P. Through its 4 O, P shares corners with 4 V.", "The formation energy is relative to hcp Mg, V's fitted energy, H₂ molecules, black P (measured enthalpies usually start from red P or else from white P, which lies higher) and O₂'s fitted energy.", "No other structure of this formula was found to lie lower.", "The magnetic order is undecided, since the lowest states are too close to rank with confidence.", "The gap depends on the order: in r²SCAN+U and on the same k-points, another state, with opposed spins and no net moment, has a gap that is 0.24 eV wider.", "Occupations of the d shells' natural orbitals, out of 1 for each spin, with U = 1 eV on V: V, majority 0.99, 0.35, 0.27 × 2, 0.24 and minority 0.30, 0.24, 0.22 × 2, 0.09.", "The electrons with a U may settle in several states, and this is the lowest that a search found in this cell.", "The band gap is indirect, from Γ to the zone-boundary point k = (0.5, 0.5, 0). Both edges of the gap belong to the majority spin. The least direct gap within one spin lies at a point near k = (0.37, 0.01, 0). Here k is in the reciprocal axes of the conventional cell."]}, "run_times": {"relaxation_and_ground_state": ["The learned potential PET-OMat, first guess at the structure, which DFT may not use (27 atoms): 20 s on 4 vCPUs (AMD EPYC).", "r²SCAN+U single point, 7 runs (27 atoms): from 8 s (3×3×3 k-mesh, spin-polarised, light settings) to 22 s (32 k-points, spin-polarised, light settings) on 4 vCPUs (Intel Xeon), summing to 1.8 min.", "r²SCAN+U single point, 9 runs (spin-polarised): from 5 s (54 atoms, 16 k-points, light settings) to 33 s (54 atoms, 72 k-points) on 16 vCPUs, summing to 2.4 min.", "r²SCAN+U search for the lowest filling of the orbitals, 2 runs (27 atoms, 16 k-points, spin-polarised, light settings): 17 to 20 s each on 4 vCPUs (Intel Xeon).", "r²SCAN+U relaxation (27 atoms, 32 k-points, spin-polarised, 6 steps): 16 s on 16 vCPUs (Intel Xeon).", "r²SCAN+U single point with band energies, 2 runs (27 atoms, 144 k-points, spin-polarised): 12 s (bands at 27 k-points) and 22 s (bands at 49 k-points) on 16 vCPUs (Intel Xeon).", "Together these used 63 vCPU-minutes."]}}